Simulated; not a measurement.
{"formula": "NaAg2AcCl6", "space_group": "R3", "property": "relaxed structure and formation energy", "method": {"name": "r²SCAN+rVV10", "program": "dft", "known_error": "On compounds with a large volume per atom in our tests, it missed measured formation enthalpies by 0.06 eV per atom and volumes by 1.7% on average."}, "notes": ["DFT took every step of the relaxation. No distortion of lower symmetry was looked for, except any that an order of spins or orbitals brings, so the crystal may be unstable against one.", "The values with spin–orbit coupling rest on a further run, with no atom moved. All the others leave it out.", "The hull is built from a list of measured and predicted phases of these elements, in the same method. Most of those were relaxed by a learned potential and then loosely by DFT, which in a few left the potential's cell as it was.", "In our tests the cohesive energies of 22 transition metals missed by 0.4 eV per atom on average, and a compound carries its elements' errors in proportion.", "A label such as Ag1 counts that element's sites, in the structure's order.", "The formation energy is relative to bcc Na, fcc Ag, fcc Ac and Cl₂ molecules.", "Our list of phases has no other structure of this formula, so none was compared.", "Actinium has no stable isotope, so this crystal is radioactive.", "r²SCAN+rVV10 puts Cu's and Ag's filled d levels too high, so such a compound's gap is typically 1 to 2 eV too narrow, and can close."], "caution": "Some of these results are doubtful; see the notes after them.", "values": {"formation_energy_eV_per_atom": -1.797, "energy_above_hull_meV_per_atom": 87, "cohesive_energy_eV_per_atom": 3.71, "band_gap_eV": 2.97, "gap_is_direct": true, "least_direct_gap_eV": 2.97, "density_g_per_cm3": 4.23, "volume_Å3_per_atom": 26.61, "magnetic_order": "none", "formation_energy_with_spin_orbit_eV_per_atom": -1.793, "band_gap_with_spin_orbit_eV": 2.94, "least_direct_gap_with_spin_orbit_eV": 2.94, "dimensions_of_bonding": 3, "is_polar": true, "nearest_neighbours_Å": {"Ag–Cl": 2.67, "Na–Cl": 2.75, "Ac–Cl": 2.87}, "neighbours": {"Na": "6 Cl (3 at 2.75 and 3 at 2.81 Å) [NaCl₆ octahedron, angles 81 to 100°]", "Ag1": "6 Cl (3 at 2.68 and 3 at 2.85 Å) [AgCl₆ octahedron, angles 80 to 98°]", "Ag2": "6 Cl (3 at 2.67 and 3 at 2.82 Å) [AgCl₆ octahedron, angles 84 to 97°]", "Ac": "6 Cl (3 at 2.87 and 3 at 2.91 Å) [AcCl₆ octahedron, angles 81 to 101°]", "Cl1": "2 Ag at 2.68 and 2.82 Å, 1 Na at 2.75 Å and 1 Ac at 2.91 Å", "Cl2": "2 Ag at 2.67 and 2.85 Å, 1 Na at 2.81 Å and 1 Ac at 2.87 Å"}, "shortest_distances_of_other_pairs_Å": {"Ag–Ac": 3.7, "Na–Ag": 3.77}, "lowest_mixture_of_other_formulas": [{"formula": "AcCl3", "space_group": "P6_3/m", "share_of_atoms": 0.4, "formation_energy_eV_per_atom": -2.962, "structure_is_from": "the Materials Project"}, {"formula": "AgCl", "space_group": "Fm-3m", "share_of_atoms": 0.4, "formation_energy_eV_per_atom": -0.673, "structure_is_from": "the Materials Project"}, {"formula": "NaCl", "space_group": "Fm-3m", "share_of_atoms": 0.2, "formation_energy_eV_per_atom": -2.147, "structure_is_from": "the Materials Project"}], "energy_above_that_mixture_meV_per_atom": 87}, "structure": {"cell": {"a": 6.957, "c": 19.047}, "sites": [["Na", "3a", 0, 0, 0], ["Ag", "3a", 0, 0, 0.1981], ["Ag", "3a", 0, 0, 0.6932], ["Ac", "3a", 0, 0, 0.499], ["Cl", "9b", 0.0238, 0.6765, 0.2665], ["Cl", "9b", 0.0438, 0.3511, 0.7643]], "relaxed_in": "r²SCAN+rVV10", "before_relaxation": {"source": "a calculated one from the Alexandria database", "space_group": "P1", "cell": {"a": 7.128, "b": 7.221, "c": 7.71, "alpha": 90.43, "beta": 116.7, "gamma": 119.46}, "sites": [["Na", "1a", 0, 0, 0], ["Ag", "1a", 0.4765, 0.2355, 0.714], ["Ag", "1a", 0.5635, 0.7968, 0.3626], ["Ac", "1a", 0.987, 0.4954, 0.4802], ["Cl", "1a", 0.1232, 0.2267, 0.7242], ["Cl", "1a", 0.1531, 0.4006, 0.2347], ["Cl", "1a", 0.4957, 0.1002, 0.219], ["Cl", "1a", 0.5048, 0.898, 0.6985], ["Cl", "1a", 0.8354, 0.7561, 0.2445], ["Cl", "1a", 0.8382, 0.6006, 0.7411]]}}, "notes_on_the_results": {"notes": ["The crystal's relaxation began in space group P1 with 10 atoms in the primitive cell, and ended within 0.03 Å of the higher symmetry of space group R3.", "Through its 6 Cl, Na shares a face with 1 Ag, edges with 3 Ag, and corners with 3 Ag and 6 Ac. Through its 6 Cl, Ag1 shares a face with 1 Na, edges with 3 Ac, and corners with 3 Na and 6 Ag (Ag–Cl–Ag 134 to 139°). Through its 6 Cl, Ag2 shares a face with 1 Ac, edges with 3 Na, and corners with 6 Ag (Ag–Cl–Ag 134 to 139°) and 3 Ac. Through its 6 Cl, Ac shares a face with 1 Ag, edges with 3 Ag, and corners with 6 Na and 3 Ag.", "Started from a learned potential's guess instead, DFT relaxes the crystal into another form, which isn't clearly lower.", "No moments survive from a start with parallel spins.", "The band gap is direct, at Γ."]}, "run_times": {"relaxation_and_ground_state": ["The learned potential PET-MAD, first guess at the structure, which DFT may not use (10 atoms): 10 s on 4 vCPUs (Intel Xeon).", "r²SCAN+rVV10 single point, 2 runs (10 atoms, 48 k-points, spin-polarised): 24 s each on 16 vCPUs (AMD EPYC).", "r²SCAN+rVV10 single point (10 atoms, 3×3×3 k-mesh): 69 s on 4 vCPUs (Intel Xeon).", "r²SCAN+rVV10 relaxation, 5 runs (10 atoms): from 79 s (168 k-points, 2 steps) to 4.2 min (48 k-points, 11 steps) on 16 vCPUs (Intel Xeon), summing to 12 min.", "r²SCAN+rVV10 single point with band energies (10 atoms, 48 k-points, bands at 112 k-points): 36 s on 16 vCPUs (Intel Xeon).", "r²SCAN+rVV10 single point with band energies (10 atoms, 48 k-points, bands at 7 k-points): 86 s on 4 vCPUs (Intel Xeon).", "r²SCAN+rVV10+SOC single point with band energies (10 atoms, 3×3×3 k-mesh, bands at 11 k-points): 24 s on 16 vCPUs (AMD EPYC).", "Together these used 3.9 vCPU-hours."]}}